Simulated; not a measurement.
{"formula": "Si2CN4", "space_group": "Aea2", "property": "a dopant's or impurity's charge states, levels and formation energy", "of": {"defect": "interstitial B"}, "series": ["Guests between the atoms in Si2CN4 (Aea2)", "B between the atoms in different crystals"], "results": {"r²SCAN": {"method": {"name": "r²SCAN supercell at one k-point, searched from several starting structures in PBEsol, with more supplied afterwards, corrected for its size, and set against HSE06's band edges, with the energies of the states that are stable or nearly so from a larger supercell of 168 atoms", "program": "VASP 6.6.1 for the supercells and the alignment of the band edges, and our DFT code for the host's permittivities, gap in HSE06 and competing phases, with our own scripts for the search, the relaxations and the size correction", "known_error": "As it's run here, against 10 measured levels of interstitials (all in Si or Ge), this method was 0.08 eV off on average, or 7% of the gap (18% at worst), where guessing mid-gap is 27% off. Any that it didn't find in the gap (2) count as at its edge. That passed our mark. The tests of the method as it's run here weren't blind: the calculation, and our rules for which values count, were refined after results on those cases had been seen, though nothing was fitted to them. Formation energies were checked only for 8 interstitial 3d metals in Si, and were 0.43 eV (16%) from measured ones on average, and mostly too low.", "formation_energies": "They are VASP's, all raised by 0.04 eV, which is our DFT code's difference from it on single points at a charge of +1, each with its own elements. That is because VASP's PAW files here are lighter. At a charge of −2 the shifted energy still lies about 0.10 eV below our DFT code's."}, "values": {"host_band_gap_in_HSE06_eV": 5.77, "stable_charges": [1, 0, -1, -2, -3], "further_charges_may_be_stable": true, "transition_levels": [{"charges": "+1/0", "above_valence_band_eV": 3.25, "below_conduction_band_eV": 2.52}, {"charges": "0/-1", "above_valence_band_eV": 3.35, "below_conduction_band_eV": 2.43}, {"charges": "-1/-2", "above_valence_band_eV": 4.24, "below_conduction_band_eV": 1.53}, {"charges": "-2/-3", "above_valence_band_eV": 4.4, "below_conduction_band_eV": 1.37}], "formation_energy_with_fermi_level_at_valence_band_top_eV": {"+1": 2.25, "0": 5.5, "-1": 8.85, "-2": 13.09, "-3": 17.49}, "formation_energy_with_fermi_level_in_mid_gap_eV": 5.14, "growth_for_these_energies": {"chemical_potentials_from_elements_at_0_K_eV": {"B": -2.75}, "in_equilibrium_with": ["the phases into which the crystal would decompose, in its place", "solid BN from the Materials Project"]}, "unpaired_electrons": {"+1": 0, "0": 1, "-1": 0, "-2": 1, "-3": 0}, "capture_of_a_carrier": {"charge_before": 0, "captures": "hole", "zero_phonon_line_eV": 3.25, "relaxation_energy_eV": 2.11, "mean_phonon_energy_meV": null, "huang_rhys_factor": null, "classical_barrier_to_nonradiative_capture_eV": null, "emission_peak_if_radiative_eV": 1.14, "emission_width_at_300_K_eV": null}}, "bader_charges": {"method": "Bader's partition of r²SCAN's density in our DFT code, on VASP's structures and spins, in units of e. They are usually much smaller than formal charges.", "by_the_cell's_charge": {"+3": {"guest": 2.29, "nearest_neighbours": [{"element": "N", "count": 3, "mean_charge": -2.03, "in_the_perfect_crystal": -2.01}]}, "+1": {"guest": 2.26, "nearest_neighbours": [{"element": "N", "count": 3, "mean_charge": -2.08, "in_the_perfect_crystal": -2.01}]}, "0": {"guest": 2.21, "nearest_neighbours": [{"element": "C", "count": 1, "mean_charge": 0.66, "in_the_perfect_crystal": 1.94}, {"element": "N", "count": 2, "mean_charge": -1.99, "in_the_perfect_crystal": -1.81}]}, "−1": {"guest": 2.18, "nearest_neighbours": [{"element": "C", "count": 1, "mean_charge": 0.55, "in_the_perfect_crystal": 1.94}, {"element": "N", "count": 2, "mean_charge": -2.07, "in_the_perfect_crystal": -1.81}]}, "−2": {"guest": 2.01, "nearest_neighbours": [{"element": "C", "count": 1, "mean_charge": 0.67, "in_the_perfect_crystal": 1.94}, {"element": "N", "count": 2, "mean_charge": -1.88, "in_the_perfect_crystal": -1.81}]}, "−3": {"guest": 2.2, "nearest_neighbours": [{"element": "C", "count": 1, "mean_charge": -0.36, "in_the_perfect_crystal": 1.94}, {"element": "N", "count": 2, "mean_charge": -2.11, "in_the_perfect_crystal": -1.81}]}}}, "second_code": {"method": "Our DFT code repeated the stable states in r²SCAN as single points on VASP's structures and spins, with its own PAW files and its own energies of the elements. It then searched each for a lower electronic state, with the spin free and the atoms held. The structures, the band edges, any change in a larger supercell and any hydrogen-like estimate are taken from the first calculation, so those aren't checked.", "levels_above_valence_band": {"(+1/0)": {"VASP_eV": 3.25, "dft_eV": 3.26, "difference_as_percent_of_the_gap": 0.1}, "(0/−1)": {"VASP_eV": 3.35, "dft_eV": 3.38, "difference_as_percent_of_the_gap": 0.6}, "(−1/−2)": {"VASP_eV": 4.24, "dft_eV": 4.31, "difference_as_percent_of_the_gap": 1.1}, "(−2/−3)": {"VASP_eV": 4.4, "dft_eV": 4.38, "difference_as_percent_of_the_gap": -0.4}}, "formation_energy_from_the_elements_in_mid_gap": {"VASP_eV": 2.35, "dft_eV": 2.39, "difference_as_percent": 1.8}, "search_by_charge": {"+3": "It found no state more than 0.05 eV lower.", "+1": "It found no state more than 0.05 eV lower.", "0": "It found no state more than 0.05 eV lower.", "−1": "It found no state more than 0.05 eV lower.", "−2": "It found no state more than 0.05 eV lower.", "−3": "It found no state more than 0.05 eV lower."}}, "g0w0": {"method": "Our DFT code ran G₀W₀ from r²SCAN, without spin–orbit coupling, on the host's own cell, with a k-mesh of 3×3×3, and on the defect's closed shells, with the supercell's 84 sites and one k-point. A closed shell's quasiparticle gives the level with the atoms held, and our own code corrects that for the cell's size, taking its charge as a point. VASP's energy of the relaxation that follows is added where an electron leaves, and subtracted where one arrives. A level that takes several electrons at once is the mean of its steps. These levels weren't converged in the cell's size or checked against measurements, and a d or f level can depend strongly on the functional from which G₀W₀ starts.", "host's_gap_eV": 7.07, "levels": {"(+1/0)": {"r²SCAN's_level_as_percent_of_HSE06's_gap": 56, "G₀W₀'s_level_above_its_valence_band_eV": 3.97, "as_percent_of_its_gap": 56, "steps": [{"from_charge": 1, "to_charge": 0, "G₀W₀'s_level_with_the_atoms_held_eV": 4.9, "r²SCAN's_relaxation_energy_eV": 0.87, "change_in_a_larger_supercell_eV": -0.07}]}, "(0/−1)": {"r²SCAN's_level_as_percent_of_HSE06's_gap": 58, "G₀W₀'s_level_above_its_valence_band_eV": 3.84, "as_percent_of_its_gap": 54, "steps": [{"from_charge": -1, "to_charge": 0, "G₀W₀'s_level_with_the_atoms_held_eV": 2.51, "r²SCAN's_relaxation_energy_eV": 1.39, "change_in_a_larger_supercell_eV": -0.06}]}, "(−1/−2)": {"r²SCAN's_level_as_percent_of_HSE06's_gap": 74, "G₀W₀'s_level_above_its_valence_band_eV": 5.03, "as_percent_of_its_gap": 71, "steps": [{"from_charge": -1, "to_charge": -2, "G₀W₀'s_level_with_the_atoms_held_eV": 6.65, "r²SCAN's_relaxation_energy_eV": 1.57, "change_in_a_larger_supercell_eV": -0.05}]}, "(−2/−3)": {"r²SCAN's_level_as_percent_of_HSE06's_gap": 76, "G₀W₀'s_level_above_its_valence_band_eV": 4.89, "as_percent_of_its_gap": 69, "steps": [{"from_charge": -3, "to_charge": -2, "G₀W₀'s_level_with_the_atoms_held_eV": 3.65, "r²SCAN's_relaxation_energy_eV": 1.11, "change_in_a_larger_supercell_eV": 0.13}]}}}}, "HSE06": {"method": {"name": "HSE06 supercell at one k-point, with the atoms relaxed from where r²SCAN left them after a search in PBEsol, and from the structures that were supplied afterwards, and corrected for its size, with r²SCAN's changes of energy in a larger supercell of 168 atoms", "program": "Our DFT code, after the semilocal runs in VASP 6.6.1, with our own scripts for the search, the relaxations and the size correction", "known_error": "As it's run here, against 9 measured levels of interstitials (all in Si or Ge), this method was 0.13 eV off on average, or 12% of the gap (28% at worst), where guessing mid-gap is 26% off. Any that it didn't find in the gap (2) count as at its edge. That missed our pass mark, since it lacked over a fifth of the levels. It gave no value for 1 more. The tests of the method as it's run here weren't blind: the calculation, and our rules for which values count, were refined after results on those cases had been seen, though nothing was fitted to them."}, "values": {"host_band_gap_eV": 5.78, "stable_charges": null, "transition_levels": [{"charges": "+3/+1", "above_valence_band_eV": null, "below_conduction_band_eV": null}, {"charges": "+1/-1", "above_valence_band_eV": 3.38, "below_conduction_band_eV": 2.41}, {"charges": "-1/-2", "above_valence_band_eV": 4.35, "below_conduction_band_eV": 1.43}, {"charges": "-2/-3", "above_valence_band_eV": 4.38, "below_conduction_band_eV": 1.41}]}}, "DD-RSH-CAM": {"method": {"name": "DD-RSH-CAM supercell at one k-point, with the atoms relaxed from where r²SCAN left them after a search in PBEsol, and from the structures that were supplied afterwards, and corrected for its size, with r²SCAN's changes of energy in a larger supercell of 168 atoms", "program": "Our DFT code, after the semilocal runs in VASP 6.6.1, with our own scripts for the search, the relaxations and the size correction", "known_error": "As it's run here, against 9 measured levels of interstitials (all in Si or Ge), this method was 0.23 eV off on average, or 20% of the gap (54% at worst), and mostly too high, where guessing mid-gap is 26% off. Any that it didn't find in the gap (2) count as at its edge. That missed our pass mark, since it lacked over a fifth of the levels. It gave no value for 1 more. The tests of the method as it's run here weren't blind: the calculation, and our rules for which values count, were refined after results on those cases had been seen, though nothing was fitted to them."}, "values": {"host_band_gap_eV": 7.46, "stable_charges": null, "transition_levels": [{"charges": "+3/+1", "above_valence_band_eV": null, "below_conduction_band_eV": null}, {"charges": "+1/0", "above_valence_band_eV": 4.26, "below_conduction_band_eV": 3.2}, {"charges": "0/-1", "above_valence_band_eV": 4.27, "below_conduction_band_eV": 3.19}, {"charges": "-1/-3", "above_valence_band_eV": 5.53, "below_conduction_band_eV": 1.92}], "capture_of_a_carrier": {"charge_before": 0, "captures": "hole", "zero_phonon_line_eV": 4.26, "relaxation_energy_eV": 2.6, "mean_phonon_energy_meV": null, "huang_rhys_factor": null, "classical_barrier_to_nonradiative_capture_eV": null, "emission_peak_if_radiative_eV": 1.65, "emission_width_at_300_K_eV": null}}}}, "agreement": "This defect has no settled list of stable charges in HSE06 or DD-RSH-CAM, so the functionals aren't compared on those, or on whether it has donor or acceptor levels. Of the levels that can be compared, (−1/−2) differs most: r²SCAN and HSE06 put it 73% and 75% of the way up their gaps, and differ by 2% of the gap. Levels that aren't settled in HSE06 and DD-RSH-CAM are left out of this comparison, and may differ more. These results aren't independent: they share the structures that were supplied, the hybrids otherwise start from r²SCAN's structures and spins, or from each other's, and try no other charge, and r²SCAN takes HSE06's band edges.", "formation_energy_from_the_elements_in_mid_gap": {"about": "The guest comes from its element at 0 K, and any atom that it replaces returns to its own, so no compound limits their chemical potentials. The Fermi level is in the middle of HSE06's gap, and each method has its own lowest charge there. The elements have r²SCAN's structures and magnetic orders in each method, but for weak moments and moves worth under 0.05 eV, and any change that r²SCAN found in a larger supercell is added in each. Unless it's noted otherwise, the r²SCAN and rev-vdW-DF2 values are VASP's, shifted by our DFT code's difference from it on single points in r²SCAN. The HSE06 value comes from the same code and supercells as its levels, with no dispersion forces. The rev-vdW-DF2 value comes from single points in VASP on r²SCAN's structures and spins, at each charge within 0.5 eV of the lowest in r²SCAN. HSE06's and rev-vdW-DF2's formation energies haven't been checked against measurements.", "r²SCAN": {"program": "VASP, shifted towards our DFT code", "charge": 1, "energy_eV": 2.39}, "HSE06": {"no_value": "It isn't settled in this method."}, "rev-vdW-DF2": {"program": "VASP, shifted towards our DFT code", "charge": 1, "energy_eV": 2.03}, "agreement": {"on_the_sign": "they agree", "spread_eV": 0.36, "spread_as_percent_of_the_mean_size": 16}}, "explaining_quantities": {"about": "These are for the first supercell, and the charges that came out stable, except those whose energy is only an estimate. Each functional relaxes from the last one's structure, and stops once it's predicted to gain under 8 meV more (16 in r²SCAN, after its first step), so distances may be a few hundredths of an Å off its own minimum, or still the last one's. One k-point can split bonds that should be equal, by as much as 6% for a soft centre in a narrow gap, and so a splitting of that size doesn't show a real distortion. A guest's move off its site may be false too. Orbitals are Kohn–Sham ones at the supercell's one k-point, which misses the band edges, and count from that functional's own valence-band top with no correction for the cell's charge, so they aren't transition levels. The nearest atoms needn't all be bonded.", "host_band_edges_on_r²SCAN's_structure_with_the_mean_potentials_aligned": {"r²SCAN": {"valence_band_top_eV": 0.0, "conduction_band_bottom_eV": 4.94}, "HSE06": {"valence_band_top_eV": -0.61, "conduction_band_bottom_eV": 5.17}}, "host_static_permittivity_in_r²SCAN_principal_values": [5.0, 5.1, 8.9], "r²SCAN": {"moments_and_shares": "within VASP's atomic spheres", "by_charge": {"+3": {"is_settled": false, "nearest_atoms_Å": {"N": [1.45, 1.45, 1.53], "Si": [2.34]}, "largest_move_of_a_host_atom_Å": 0.98, "the_cell's_moment_μB": 0, "highest_filled_orbital": {"eV": -0.06, "percent_on_the_guest": 0}, "lowest_empty_orbital": {"eV": 3.09, "percent_on_the_guest": 36}}, "+1": {"nearest_atoms_Å": {"N": [1.41, 1.43, 1.51], "Si": [2.24]}, "largest_move_of_a_host_atom_Å": 1.21, "the_cell's_moment_μB": 0, "highest_filled_orbital": {"eV": 0.35, "percent_on_the_guest": 0}, "lowest_empty_orbital": {"eV": 3.22, "percent_on_the_guest": 9}}, "0": {"nearest_atoms_Å": {"N": [1.35, 1.49], "C": [1.54, 2.43]}, "largest_move_of_a_host_atom_Å": 1.24, "the_cell's_moment_μB": 1, "moment_on_the_guest_μB": 0.03, "highest_filled_orbital": {"eV": 1.73, "percent_on_the_guest": 4}, "lowest_empty_orbital": {"eV": 3.48, "percent_on_the_guest": 10}}, "-1": {"nearest_atoms_Å": {"N": [1.36, 1.53], "C": [1.56, 2.41]}, "largest_move_of_a_host_atom_Å": 2.0, "the_cell's_moment_μB": 0, "highest_filled_orbital": {"eV": 1.89, "percent_on_the_guest": 6}, "lowest_empty_orbital": {"eV": 3.9, "percent_on_the_guest": 10}}, "-2": {"nearest_atoms_Å": {"N": [1.49, 1.51], "C": [1.64, 2.03]}, "largest_move_of_a_host_atom_Å": 1.2, "the_cell's_moment_μB": 1, "moment_on_the_guest_μB": 0.13, "highest_filled_orbital": {"eV": 1.99, "percent_on_the_guest": 20}, "lowest_empty_orbital": {"eV": 3.54, "percent_on_the_guest": 18}}, "-3": {"nearest_atoms_Å": {"N": [1.35, 1.41], "C": [1.56, 2.61]}, "largest_move_of_a_host_atom_Å": 1.92, "the_cell's_moment_μB": 0, "highest_filled_orbital": {"eV": 1.81, "percent_on_the_guest": 6}, "lowest_empty_orbital": {"eV": 5.08, "percent_on_the_guest": 1}}}}, "HSE06": {"moments_and_shares": "Hirshfeld's and Voronoi's, in our DFT code", "by_charge": {"+3": {"is_settled": false, "nearest_atoms_Å": {"N": [1.44, 1.44, 1.52], "Si": [2.33]}, "largest_move_of_a_host_atom_Å": 0.98, "the_cell's_moment_μB": 0, "highest_filled_orbital": {"eV": -0.05, "percent_on_the_guest": 0}, "lowest_empty_orbital": {"eV": 4.0, "percent_on_the_guest": 31}}, "+1": {"is_settled": false, "nearest_atoms_Å": {"N": [1.4, 1.42, 1.52], "C": [2.23]}, "largest_move_of_a_host_atom_Å": 1.2, "the_cell's_moment_μB": 0, "highest_filled_orbital": {"eV": 0.24, "percent_on_the_guest": 0}, "lowest_empty_orbital": {"eV": 4.19, "percent_on_the_guest": 8}}, "-1": {"is_settled": false, "nearest_atoms_Å": {"N": [1.36, 1.52], "C": [1.56, 2.39]}, "largest_move_of_a_host_atom_Å": 1.99, "the_cell's_moment_μB": 0, "highest_filled_orbital": {"eV": 1.89, "percent_on_the_guest": 4}, "lowest_empty_orbital": {"eV": 4.97, "percent_on_the_guest": 11}}, "-2": {"is_settled": false, "nearest_atoms_Å": {"N": [1.48, 1.49], "C": [1.65, 2.01]}, "largest_move_of_a_host_atom_Å": 1.2, "the_cell's_moment_μB": 1, "moment_on_the_guest_μB": 0.16, "highest_filled_orbital": {"eV": 2.26, "percent_on_the_guest": 17}, "lowest_empty_orbital": {"eV": 4.37, "percent_on_the_guest": 17}}, "-3": {"is_settled": false, "nearest_atoms_Å": {"N": [1.35, 1.41], "C": [1.56, 2.6]}, "largest_move_of_a_host_atom_Å": 1.91, "the_cell's_moment_μB": 0, "highest_filled_orbital": {"eV": 1.8, "percent_on_the_guest": 7}, "lowest_empty_orbital": {"eV": 5.96, "percent_on_the_guest": 1}}}}, "DD-RSH-CAM": {"moments_and_shares": "Hirshfeld's and Voronoi's, in our DFT code", "by_charge": {"+3": {"is_settled": false, "nearest_atoms_Å": {"N": [1.44, 1.44, 1.52], "Si": [2.34]}, "largest_move_of_a_host_atom_Å": 0.97, "the_cell's_moment_μB": 0, "highest_filled_orbital": {"eV": -0.06, "percent_on_the_guest": 0}, "lowest_empty_orbital": {"eV": 5.74, "percent_on_the_guest": 31}}, "+1": {"is_settled": false, "nearest_atoms_Å": {"N": [1.4, 1.41, 1.52], "C": [2.22]}, "largest_move_of_a_host_atom_Å": 1.19, "the_cell's_moment_μB": 0, "highest_filled_orbital": {"eV": 0.17, "percent_on_the_guest": 0}, "lowest_empty_orbital": {"eV": 5.91, "percent_on_the_guest": 7}}, "0": {"is_settled": false, "nearest_atoms_Å": {"N": [1.34, 1.48], "C": [1.55, 2.42]}, "largest_move_of_a_host_atom_Å": 1.18, "the_cell's_moment_μB": 1, "moment_on_the_guest_μB": 0.02, "highest_filled_orbital": {"eV": 1.66, "percent_on_the_guest": 2}, "lowest_empty_orbital": {"eV": 6.33, "percent_on_the_guest": 14}}, "-1": {"is_settled": false, "nearest_atoms_Å": {"N": [1.35, 1.51], "C": [1.57, 2.37]}, "largest_move_of_a_host_atom_Å": 1.99, "the_cell's_moment_μB": 0, "highest_filled_orbital": {"eV": 1.93, "percent_on_the_guest": 5}, "lowest_empty_orbital": {"eV": 6.77, "percent_on_the_guest": 11}}, "-3": {"is_settled": false, "nearest_atoms_Å": {"N": [1.34, 1.41], "C": [1.55, 2.59]}, "largest_move_of_a_host_atom_Å": 1.91, "the_cell's_moment_μB": 0, "highest_filled_orbital": {"eV": 1.92, "percent_on_the_guest": 8}, "lowest_empty_orbital": {"eV": 7.62, "percent_on_the_guest": 1}}}}}, "structure": {"host": {"relaxed_in": "r²SCAN", "relaxed_by": "our DFT code", "cell": {"a": 5.467, "b": 13.926, "c": 4.85}, "sites": [["Si", "8b", 0.097, 0.2023, 0], ["C", "4a", 0, 0, 0.0491], ["N", "8b", 0.0282, 0.0856, 0.0553], ["N", "8b", 0.1257, 0.228, 0.6543]], "starting_structure": "a calculated one from the Materials Project"}, "defect_in_r²SCAN": {"supercell_vectors_Å": [[10.935, 0.0, 0.0], [5.467, -6.963, -7.274], [5.467, 6.963, -7.274]], "the_16_nearest_atoms_from_the_guest_by_charge_Å": {"+3, not settled": [["N", 1.03, -0.71, -0.73], ["N", -1.06, -0.49, 0.85], ["N", 0.32, 1.46, -0.3], ["Si", 1.78, 0.88, -1.23], ["C", -1.18, -1.76, 1.11], ["C", 1.08, -1.98, -0.91], ["Si", -2.1, 1.14, 1.21], ["Si", 0.67, 2.25, 1.34], ["N", -2.33, 1.51, -0.43], ["Si", -1.09, 2.32, -1.24], ["N", -0.88, 1.99, 2.04], ["N", 1.83, 1.21, 2.03], ["N", -1.25, -2.91, 1.34], ["N", 3.2, 1.23, -0.42], ["N", 1.06, -3.14, -1.05], ["N", -0.9, 1.87, -2.86]], "+1": [["N", 0.94, -0.83, -0.64], ["N", -1.01, -0.64, 0.78], ["N", 0.35, 1.44, -0.33], ["Si", 1.78, 0.6, -1.23], ["C", -0.71, -2.03, 0.64], ["C", 0.51, -2.15, -0.4], ["Si", -2.05, 0.81, 1.2], ["Si", 0.65, 2.15, 1.32], ["Si", -1.08, 2.18, -1.22], ["N", -2.34, 1.35, -0.43], ["N", -0.89, 1.81, 2.02], ["N", 1.85, 1.15, 2.01], ["N", 3.21, 1.03, -0.43], ["N", -0.89, 1.74, -2.85], ["N", 0.97, -3.19, -0.94], ["N", -1.27, -3.0, 1.23]], "0": [["N", -0.81, 0.69, 0.84], ["N", 0.99, 0.38, -1.05], ["C", -0.37, -1.46, 0.34], ["C", 1.73, -0.62, -1.6], ["Si", -0.55, 2.32, 0.82], ["N", -1.0, -2.31, 0.82], ["Si", 1.07, 2.1, -1.54], ["N", 1.77, -1.84, -1.3], ["N", -0.33, 2.8, -0.83], ["N", 0.97, 2.63, 1.62], ["N", 1.51, 0.47, 3.42], ["N", -1.02, 0.44, -3.7], ["C", 1.6, -0.73, 3.45], ["N", 2.4, 2.94, -0.84], ["C", -1.1, -0.76, -3.73], ["N", -1.8, 3.21, 1.61]], "-1": [["N", -0.84, 0.63, 0.87], ["N", 1.01, 0.47, -1.05], ["C", 0.19, -1.55, -0.06], ["C", 1.76, -0.56, -1.55], ["N", 1.32, -1.78, -0.98], ["Si", -0.59, 2.26, 0.88], ["N", -0.53, -2.38, 0.54], ["Si", 1.07, 2.17, -1.51], ["N", -0.35, 2.82, -0.77], ["N", 0.92, 2.63, 1.68], ["N", -0.96, 0.56, -3.71], ["N", 1.44, 0.56, 3.6], ["C", -1.1, -0.63, -3.71], ["N", 2.37, 3.05, -0.77], ["C", 1.56, -0.64, 3.57], ["C", -3.74, -0.71, -1.23]], "-2": [["N", -0.66, 1.11, 0.73], ["N", -0.91, -0.98, 0.69], ["C", 1.24, -0.01, -1.07], ["C", -1.5, 0.13, 1.36], ["N", 1.82, -1.18, -1.33], ["N", 1.66, 1.14, -1.59], ["Si", -0.29, 2.81, 0.55], ["Si", -1.26, -2.69, 0.5], ["N", -0.1, 3.25, -1.11], ["C", -2.61, 0.19, 2.4], ["N", -1.39, -3.1, -1.18], ["Si", 1.42, 2.75, -1.87], ["N", 1.26, 3.16, 1.3], ["C", 1.95, 0.01, 3.2], ["C", -3.48, 0.06, -1.68], ["N", -3.3, -1.13, -1.7]], "-3": [["N", -1.01, 0.9, 0.01], ["N", 0.35, -1.37, 0.02], ["C", 1.52, -0.35, -0.01], ["C", 2.17, -0.25, 1.43], ["C", 2.16, -0.22, -1.46], ["Si", -0.99, 2.51, -0.24], ["Si", 0.25, -3.03, -0.27], ["N", 2.5, 0.91, 1.96], ["N", 2.58, 0.97, -1.86], ["N", 2.15, -1.3, -2.23], ["N", 2.23, -1.36, 2.16], ["N", 0.29, 3.51, 0.47], ["N", -1.1, 2.98, -1.93], ["N", 0.29, -3.43, -1.94], ["C", -3.11, -0.15, 2.44], ["N", -2.46, 3.12, 0.52]]}}}, "notes": {"on all the methods": ["Charges from +3 to −3 were calculated, in a supercell of 84 atoms whose images lie 10.9 Å apart. There, at one mean-value k-point, away from Γ, VASP relaxed 187 defect structures with PBEsol, and then, with r²SCAN, the best at each charge that the defect held. A relaxation stops, often at its first step in the second functional, once it is predicted to gain under 4 meV more in the first or 8 meV in the second (16 after its first step), and that gain is counted. One that runs out of steps may have up to 50 meV left. The size correction (after Kumagai and Oba) uses a static permittivity of 5.0 to 8.9 by axis. Of the structures in PBEsol, 72 began from random places, at charges of +3, +1, 0, −1, −2 and −3, and five of these came to no usable end. Where PBEsol left other forms near the best there, the lowest few were relaxed in r²SCAN too. Last, twelve in PBEsol began from the best structure of a nearby charge, which led to a lower state at a charge of +2, +1 and −1. That stage, with its finds carried to nearby charges, lowered the first supercell's own state by 0.49 eV at +2, 0.48 eV at +1, 0.07 eV at −1 and 0.42 eV at −3. Since the first supercell's size can decide between close structures, three more of them, at charges of +3, 0 and −1, were relaxed in r²SCAN in a larger one too. No clearly lower state came of that. After all that, one more structure was supplied, since other runs of ours suggested a lower state or a further stable charge. At −3 there was one that we had reached by relaxations, at this charge or others, from a starting structure with the guest in a host atom's place and that atom beside it. That one was relaxed in r²SCAN in the first supercell and, if it was sound there, in the larger one, which decides. That lowered r²SCAN's own state by 0.54 eV at −3. Each form that we had reached so was also tried in PBEsol at any nearby charge where it seemed promising, and only the best were supplied.", "But for what was supplied, only its likeliest places and some random ones were calculated, so a lower one may have been missed.", "A guest that takes a host atom's site, and leaves that atom between the others, can count as this defect too, but the search often misses such forms. The values aren't compared with those of the two as separate defects, which may cost less.", "Only the nearest neighbours are listed, so longer bonds may be left out.", "Every value leaves out spin–orbit coupling, which in r²SCAN hardly changes the host's gap.", "The host was relaxed with its symmetry kept. On a coarser k-mesh that both codes took, VASP's gap with the supercell's PAW files differs from our DFT code's in HSE06 by +0.001 eV (+0.0%), and in DD-RSH-CAM by +0.026 eV (+0.4%).", "DD-RSH-CAM's share of exact exchange comes from the electronic permittivity in r²SCAN, and wasn't made self-consistent. Fitted to the screening in the random-phase approximation on r²SCAN's bands, its inverse range is 1.31 Å⁻¹.", "The search can still miss a lower structure. In 91 settled defects of a random sample, twelve further random starting structures at each charge that they held lowered the least energy at some Fermi level by over 0.1 eV in 11, in r²SCAN's first supercell. The median of those falls was 0.4 eV (17% of the gap), and the largest 1.9 eV. Counting unstable charges too, 27 of 424 states fell by over 0.1 eV. This record's values include no such further random structures.", "At a charge of +2, +1, −1 and −3, the search's last stage replaced its earlier state, for a gain of under 0.5 eV. That earlier state could still be the lower in a larger supercell or a hybrid.", "To scale any error here, 0.1 eV is 1.7% of this crystal's gap in HSE06. The tests and other runs of ours that the methods' notes cite mostly used earlier builds of the programs."], "on r²SCAN": ["Aligned by the mean electrostatic potential, HSE06's valence-band top lies 0.61 eV below r²SCAN's, and its conduction-band bottom 0.23 eV above r²SCAN's, whose gap is 4.94 eV with the supercell's settings. Unless it is said below, a deep level stays put while those edges move, so its depth changes by that edge's shift.", "With r²SCAN, VASP also relaxed the states that are stable or nearly so in a larger supercell, of 168 atoms whose images lie 13.9 Å apart, and corrected them likewise. That changed their energies by +0.23 eV at +3, +0.09 eV at +2, +0.02 eV at +1, −0.05 eV at 0, −0.11 eV at −1, −0.15 eV at −2 and −0.02 eV at −3. The results include those changes, while the structures and the relaxation that follows a capture are the first cell's. Any other charge takes the change of the nearest one that was repeated. Counting from the valence-band top, the first cell alone gave (+3/+1) at 0.92 eV; (+1/0) at 3.32 eV; (0/−1) at 3.41 eV; (−1/−3) at 4.28 eV. Not all of that is settled. A still larger cell might move (+3/+1) and (−2/−3) by up to as much again, either way.", "At a charge of +3, it has 3 N at 1.45 to 1.53 Å, and one N atom has moved 1.0 Å towards it. At a charge of +1, it has 3 N at 1.41 to 1.51 Å, and one C atom has moved 1.2 Å towards it. At a charge of 0, with one unpaired electron and 77% of the atoms' spin on one C and one N, it has 2 N at 1.35 to 1.49 Å and 1 C at 1.54 Å, and one C atom has moved 1.2 Å off its site. At a charge of −1, it has 2 N at 1.36 to 1.53 Å and 1 C at 1.56 Å, and one C atom has moved 2.0 Å off its site. At a charge of −2, with one unpaired electron and 48% of the atoms' spin on one C, it has 2 N at 1.50 Å and 1 C at 1.64 Å, and 3 C atoms have moved 0.9 to 1.2 Å off their sites.", "By these energies the crystal can't form from N₂ at 1000 K and 1 bar (−1.03 eV for N), so, of the growths that its competing phases allow, the one that needs the least of that gas is taken, whether or not it is the best. These energies put the crystal 82 meV per atom above its competing phases of other formulas, so it is taken as level with them, which narrows the chemical potentials' range or fixes them. From its element at 0 K, whatever else that would form, it costs 2.75 eV less.", "At a charge of 0 the defect can capture a hole from the valence-band top, which frees 3.25 eV. The atoms then rearrange, by 12.8 amu^½ Å in mass-weighted distance, and give 2.11 eV to phonons, so the emission peaks at 1.14 eV. Of that relaxation, 0.24 eV is the correction for the cell's size, mostly for the ions' polarisation beyond it. The motion and its forces are only those within the cell. An atom moves by 1.5 Å or more, even to the nearest copy of the final structure. Any error in HSE06's gap passes into these energies. So this capture's relaxation may include a step from one well to another, which one pair of parabolas doesn't describe, and no phonon energy, Huang–Rhys factor, barrier or width is given. The hole is taken from its band's edge, though by this method it first traps itself in this crystal, by 0.30 eV, which would lower the zero-phonon line by as much. In our tests of an earlier version of this method in GaN, emission peaks were 0.15 to 0.9 eV too low, or 4 to 26% of its gap.", "At a charge of −1 at least one starting structure didn't settle, or moved atoms too far out for this cell, and is left out. The study stops at a charge of −3, though the defect may have room for more electrons. So a level may be missing, and the formation energy too high where the Fermi level is high. Runs beyond it were made, but some didn't settle or moved atoms too far out for this cell.", "At a charge of +3, but for the move of the valence-band top to HSE06's, holes are bound hardly more deeply than in the perfect crystal, if at all, and may lie on the host. So that charge isn't counted. Whether a charge more positive than +1 is stable isn't known, since that turns on an energy that this method can't give.", "These numbers aren't settled, and are only for information. With the Fermi level at the valence-band top, the formation energy came out at 0.63 eV at a charge of +3 and 2.08 eV at +2. Counted from the valence-band top, the runs put the level (+3/+1) at 0.81 eV.", "No growth is in equilibrium with so unstable a crystal. ", "The size correction reaches 2.3 eV in the first supercell, so the energy at a charge of −3 is less sure. By this method, the last electron at a charge of −3 is bound hardly more deeply, if at all, than one that traps itself in the perfect crystal, which gains 1.38 eV with its self-interaction avoided. So it may belong or pass to the host, and that charge may not be stable. The charges 0 and −2 are stable by 0.08 eV at most, which is within this method's error, so they may not all be stable. Its structure at a charge of −3 isn't described here, and may differ by bonds that are broken or made. HSE06 often makes so wide a gap too narrow, by a few tenths of an eV or, in the widest, by over 2 eV, so levels may lie further from one edge or both than is given, and one just inside the true gap may be missed. The edges' error also passes into the formation energies of charged states, and of those with a shallow or localised carrier.", "The chemical potentials rest on energies at 0 K in r²SCAN, by our DFT code, of the elements, the host and any competing phases, each relaxed within its symmetry and searched for lower magnetic states in small cells. Those phases were picked from lists of known and predicted crystals by earlier calculations and learned potentials' estimates, so one may have been missed. Unmeasured cells that seem to be only the host with a little of the guest weren't counted."], "on HSE06": ["Our DFT code then relaxed the perfect cell and eight of the defect's structures in HSE06, on the same lattice. The perfect cell's atoms moved by up to 0.01 Å, which gained 0.07 eV, and the defect's structures were given the same moves beforehand. The valence-band top and the gap of 5.78 eV are HSE06's by our DFT code for the crystal's own cell, whose atoms were relaxed likewise, but on a k-mesh and with its symmetry kept. That widened the gap by 0.01 eV.", "The study in r²SCAN has these doubts. At a charge of +3, but for the move of the valence-band top to HSE06's, holes are bound hardly more deeply than in the perfect crystal, if at all, and may lie on the host. So that charge isn't counted. Whether a charge more positive than +1 is stable isn't known, since that turns on an energy that this method can't give. The hybrid started only from what was supplied, and from that study's structures, so a level beside a charge of +3 isn't settled here either.", "At each structure's end our DFT code searched for a lower electronic state, with the net spin free. The atoms were held in that search, so it can miss a state that is lower only once they have moved. For the states that count it found none more than 0.03 eV lower.", "Last, this hybrid relaxed the defect straight from each supplied structure. At −3 that gave the state that counts, whose gain on relaxing is from there.", "With r²SCAN, VASP also relaxed the states that are stable or nearly so in a larger supercell, of 168 atoms whose images lie 13.9 Å apart, and corrected them likewise. That changed their energies by +0.23 eV at +3, +0.09 eV at +2, +0.02 eV at +1, −0.05 eV at 0, −0.11 eV at −1, −0.15 eV at −2 and −0.02 eV at −3. HSE06 wasn't run in that cell, and its energies at those charges are given the same changes. A still larger cell might move a level by up to as much again, either way. Any other charge takes the change of the nearest one that was repeated.", "As the Fermi level rises through the gap, the defect's charge seems to go from +3 to +1, then −1, then −2, then −3. (+3/+1) isn't settled, and came out 0.80 eV above the valence-band top and 4.99 eV below the conduction-band bottom. It takes more than one electron at once (negative U), and there the charge +2 lies 0.82 eV higher. (+1/−1) lies 3.38 eV above the valence-band top and 2.41 eV below the conduction-band bottom. It takes more than one electron at once (negative U), and there the charge 0 lies 0.20 eV higher. (−1/−2) lies 4.35 eV above the valence-band top and 1.43 eV below the conduction-band bottom. (−2/−3) lies 4.38 eV above the valence-band top and 1.41 eV below the conduction-band bottom.", "Counting from the valence-band top, the study from r²SCAN's energies, in HSE06's gap of 5.77 eV on r²SCAN's structure, has (+3/+1) at 0.81 eV; (+1/0) at 3.25 eV; (0/−1) at 3.35 eV; (−1/−2) at 4.24 eV; (−2/−3) at 4.40 eV. Not all of that study's levels are settled.", "At a charge of +3, it has 3 N at 1.44 to 1.52 Å, and one N atom has moved 1.0 Å towards it. At a charge of +1, it has 3 N at 1.40 to 1.52 Å, and one C atom has moved 1.2 Å towards it. At a charge of −1, it has 2 N at 1.36 to 1.52 Å and 1 C at 1.56 Å, and one C atom has moved 2.0 Å off its site. At a charge of −2, with one unpaired electron and 45% of the atoms' spin on one C, it has 2 N at 1.48 Å and 1 C at 1.65 Å, and 3 C atoms have moved 0.9 to 1.2 Å off their sites. At a charge of −3, it has 2 N at 1.35 to 1.41 Å and 1 C at 1.56 Å, and one C atom has moved 1.9 Å off its site.", "The defect's own relaxation in HSE06 gained 0.02 eV at +3, 0.13 eV at +2, 0.04 eV at +1, 0.03 eV at 0, 0.03 eV at −1, 0.01 eV at −2 and 0.03 eV at −3.", "The following capture's numbers are only for information, and aren't settled, since one of its two states isn't counted as stable. At a charge of −1 the defect can capture a hole from the valence-band top, which frees 3.17 eV. The atoms then move, by 5.4 amu^½ Å in mass-weighted distance, and give 1.47 eV to phonons, so the emission peaks at 1.70 eV. Of that relaxation, 0.26 eV is the correction for the cell's size, mostly for the ions' polarisation beyond it. The motion and its forces are only those within the cell. Any error in HSE06's gap passes into these energies. So this capture's relaxation probably includes a step from one well to another, which one pair of parabolas doesn't describe, and no phonon energy, Huang–Rhys factor, barrier or width is given. This capture is at the level (0/−1), 3.17 eV above the valence-band top and 2.61 eV below the conduction-band bottom. That isn't among the levels above, since the state at a charge of 0 misses being stable by 0.20 eV where it comes nearest. In that state, with one unpaired electron and 74% of the atoms' spin on one C and one N, it has 2 N at 1.34 to 1.49 Å and 1 C at 1.55 Å, and one C atom has moved 1.2 Å off its site.", "At a charge of −1 at least one starting structure didn't settle, or moved atoms too far out for this cell, and is left out. The study stops at a charge of −3, though the defect may have room for more electrons. So a level may be missing where the Fermi level is high. Runs beyond it were made, but some didn't settle or moved atoms too far out for this cell.", "The charge −2 is stable by only 0.02 eV, which is within this method's error, so it may not be stable at all. In the study in r²SCAN, the last electron at a charge of −3 is bound hardly more deeply, if at all, than one that traps itself in the perfect crystal, which gains 1.38 eV with its self-interaction avoided. So it may belong or pass to the host, and that charge may not be stable. HSE06 often makes so wide a gap too narrow, by a few tenths of an eV or, in the widest, by over 2 eV, so levels may lie further from one edge or both than is given, and one just inside the true gap may be missed."], "on DD-RSH-CAM": ["Our DFT code then relaxed the perfect cell and eight of the defect's structures in DD-RSH-CAM, on the same lattice. The perfect cell's atoms moved by up to 0.05 Å, which gained 0.36 eV, and the defect's structures were given the same moves beforehand. The valence-band top and the gap of 7.46 eV are DD-RSH-CAM's by our DFT code for the crystal's own cell, whose atoms were relaxed likewise, but on a k-mesh and with its symmetry kept. That widened the gap by 0.04 eV. DD-RSH-CAM's share of exact exchange falls from 100% at short range to 30% at long range, which is the inverse of the crystal's electronic permittivity, and is half way between at 0.4 Å.", "The study in r²SCAN has these doubts. At a charge of +3, but for the move of the valence-band top to HSE06's, holes are bound hardly more deeply than in the perfect crystal, if at all, and may lie on the host. So that charge isn't counted. Whether a charge more positive than +1 is stable isn't known, since that turns on an energy that this method can't give. The hybrid started only from what was supplied, and from that study's structures, so a level beside a charge of +3 isn't settled here either.", "At each structure's end our DFT code searched for a lower electronic state, with the net spin free. The atoms were held in that search, so it can miss a state that is lower only once they have moved. For the states that count it found none more than 0.03 eV lower.", "Last, this hybrid relaxed the defect straight from each supplied structure. At −3 that gave the state that counts, whose gain on relaxing is from there.", "With r²SCAN, VASP also relaxed the states that are stable or nearly so in a larger supercell, of 168 atoms whose images lie 13.9 Å apart, and corrected them likewise. That changed their energies by +0.23 eV at +3, +0.09 eV at +2, +0.02 eV at +1, −0.05 eV at 0, −0.11 eV at −1, −0.15 eV at −2 and −0.02 eV at −3. DD-RSH-CAM wasn't run in that cell, and its energies at those charges are given the same changes. A still larger cell might move a level by up to as much again, either way. Any other charge takes the change of the nearest one that was repeated.", "As the Fermi level rises through the gap, the defect's charge seems to go from +3 to +1, then 0, then −1, then −3. (+3/+1) isn't settled, and came out 1.78 eV above the valence-band top and 5.67 eV below the conduction-band bottom. It takes more than one electron at once (negative U), and there the charge +2 lies 0.94 eV higher. (+1/0) lies 4.26 eV above the valence-band top and 3.20 eV below the conduction-band bottom. (0/−1) lies 4.27 eV above the valence-band top and 3.19 eV below the conduction-band bottom. (−1/−3) lies 5.53 eV above the valence-band top and 1.92 eV below the conduction-band bottom. It takes more than one electron at once (negative U), and there the charge −2 lies 0.26 eV higher.", "Counting from the valence-band top, the study from r²SCAN's energies, in HSE06's gap of 5.8 eV, has (+3/+1) at 0.81 eV; (+1/0) at 3.25 eV; (0/−1) at 3.35 eV; (−1/−2) at 4.24 eV; (−2/−3) at 4.40 eV. That puts (+3/+1) 4.96 eV, (+1/0) 2.52 eV, (0/−1) 2.42 eV, (−1/−2) 1.53 eV and (−2/−3) 1.37 eV below HSE06's conduction-band bottom. Not all of that study's levels are settled.", "At a charge of +3, it has 3 N at 1.44 to 1.52 Å, and one N atom has moved 1.0 Å towards it. At a charge of +1, it has 3 N at 1.40 to 1.52 Å, and one C atom has moved 1.2 Å towards it. At a charge of 0, with one unpaired electron and 76% of the atoms' spin on one C and one N, it has 2 N at 1.34 to 1.48 Å and 1 C at 1.55 Å, and one C atom has moved 1.2 Å off its site. At a charge of −1, it has 2 N at 1.35 to 1.51 Å and 1 C at 1.57 Å, and one C atom has moved 2.0 Å off its site. At a charge of −3, it has 2 N at 1.34 to 1.41 Å and 1 C at 1.55 Å, and one C atom has moved 1.9 Å off its site.", "The defect's own relaxation in DD-RSH-CAM gained 0.20 eV at +3, 0.41 eV at +2, 0.23 eV at +1, 0.25 eV at 0, 0.26 eV at −1, 0.10 eV at −2 and 0.19 eV at −3.", "At a charge of 0 the defect can capture a hole from the valence-band top, which frees 4.26 eV. The atoms then rearrange, by 12.3 amu^½ Å in mass-weighted distance, and give 2.60 eV to phonons, so the emission peaks at 1.65 eV. Of that relaxation, 0.26 eV is the correction for the cell's size, mostly for the ions' polarisation beyond it. The motion and its forces are only those within the cell. An atom moves by 1.5 Å or more, even to the nearest copy of the final structure. Any error in DD-RSH-CAM's gap passes into these energies. So this capture's relaxation may include a step from one well to another, which one pair of parabolas doesn't describe, and no phonon energy, Huang–Rhys factor, barrier or width is given. This hybrid's light, as it's calculated here, wasn't checked against measurement.", "At a charge of −1 at least one starting structure didn't settle, or moved atoms too far out for this cell, and is left out. The study stops at a charge of −3, though the defect may have room for more electrons. So a level may be missing where the Fermi level is high. Runs beyond it were made, but some didn't settle or moved atoms too far out for this cell.", "The charge 0 is stable by only 0.01 eV, which is within this method's error, so it may not be stable at all. In the study in r²SCAN, the last electron at a charge of −3 is bound hardly more deeply, if at all, than one that traps itself in the perfect crystal, which gains 1.38 eV with its self-interaction avoided. So it may belong or pass to the host, and that charge may not be stable."]}, "run_times": ["HSE06 single point, with a search for lower states, in our DFT code, 2 runs (84 to 85 atoms): 244 to 262 s each on 8 vCPUs (AMD EPYC).", "HSE06 relaxation, with a search for lower states, in our DFT code, 8 runs (84 to 85 atoms): 236 to 1,146 s each on 8 vCPUs (AMD EPYC, Intel Xeon).", "HSE06 band edges of the host in our DFT code (14 atoms): 15 s on 16 vCPUs (AMD EPYC).", "HSE06 relaxation of the host's own cell in our DFT code (14 atoms): 46 s on 8 vCPUs (Intel Xeon).", "HSE06 band edges of the host in our DFT code (14 atoms): 40 s on 8 vCPUs (AMD EPYC).", "DD-RSH-CAM single point, with a search for lower states, in our DFT code, 2 runs (84 to 85 atoms): 283 to 306 s each on 8 vCPUs (AMD EPYC).", "DD-RSH-CAM relaxation, with a search for lower states, in our DFT code, 9 runs (84 to 85 atoms): 382 to 3,015 s each on 8 vCPUs (AMD EPYC, Intel Xeon).", "DD-RSH-CAM band edges of the host in our DFT code (14 atoms): 22 s on 16 vCPUs (AMD EPYC).", "DD-RSH-CAM relaxation of the host's own cell in our DFT code (14 atoms): 86 s on 8 vCPUs (AMD EPYC).", "DD-RSH-CAM band edges of the host in our DFT code (14 atoms): 120 s on 8 vCPUs (Intel Xeon).", "HSE06 relaxation, with a search for lower states, in our DFT code (85 atoms): 17 s on one H100.", "DD-RSH-CAM relaxation, with a search for lower states, in our DFT code (85 atoms): 29 s on one H100.", "HSE06 single point of a reference in our DFT code (12 atoms): 19 s on 8 vCPUs (AMD EPYC).", "r²SCAN single point, with a search for lower states, in our DFT code, 7 runs (84 to 85 atoms): 35 to 79 s each on 8 vCPUs (AMD EPYC, AMD EPYC 9755).", "r²SCAN single point of a reference in our DFT code (12 atoms): 3 s on 8 vCPUs (AMD EPYC).", "G₀W₀ of the host in our DFT code (14 atoms): 20 s on 16 vCPUs (Intel Xeon).", "G₀W₀ of a doped supercell in our DFT code, 4 runs (85 atoms): 91 to 133 s each on 16 vCPUs (AMD EPYC 9755, Intel Xeon)."]}